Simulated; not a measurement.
{"material": "amorphous SiO₂/largely crystalline HfO₂ with an oxide layer of 75% Tm and 25% C", "family": "dipole layers between amorphous silica and largely crystalline hafnia", "design": {"dopant": "Tm", "codopant": "C", "share": 25}, "added_cations_1e14_per_cm2": {"C": 1.81, "Tm": 5.44}, "method": "Learned potentials made this structure. NEP89 quenched the two films, and PET-MAD relaxed them, and then, with every mass set to 25 u, melted the middle of the stack at 5000 K, held it at 3200 K for 4.5 ps, cooled it to 1400 K in 9 ps and then to 100 K, and relaxed it. r²SCAN in our DFT code at 500 eV (PAW, Γ point, dipole correction) then relaxed it for up to 12 steps, towards 0.12 eV/Å. Atoms tagged 0 stayed where the potentials put them, and those tagged 2 moved as one body. The undoped stacks' and crystalline oxides' values were calculated beforehand in our DFT code, with the same PAW files. A threshold shift is the vacuum step of a blank, which is the same stack with a layer of HfO₂, less this stack's. The learned potential is poor for open 4f shells, so it melted Lu in place of Tm, and only the DFT relaxation tells the two apart. There Tm is trivalent, with its 4f electrons held in the core, so their levels are left out of the gap. In trials with C alone, no chain of bonds joined the silica to the hafnia in 12 of 16 cells. The shift of such a cell is that of two separate faces with the oxide between them, and not of a bonded gate stack. About half of the carbon was free CO₂.", "check_against_measurements": "This method missed its check: for six elements, differences between mean shifts were 0.32 V off, where 0.25 was allowed and predicting no change gives 0.44. That supports a large change's direction, and not its size. The other quantities are unchecked. No measured shift was compared for C. No measured shift was compared for Tm.", "limits": "There is no silicon channel, gate metal or fixed charge, and the layer was put at the interface by hand. The potentials have no explicit long-range electrostatics. PET-MAD's energies favour large dipoles more than r²SCAN's do, so it probably exaggerates differences between layers. The slab's free faces can set its gap. The melt's height is fixed by an assumed volume for each oxide, which the added thickness mostly repeats.", "note": "This is one small glass. Its step scatters from glass to glass by 0.6 to 1.2 V, depending on the layer, so only the mean of many is a prediction. A state's shares are as our DFT code divides it among the atoms, and another division would give other shares.", "caution": "Some of these results are doubtful; see the notes after them.", "zero_of_the_shifts": "The blank only adds HfO₂ to HfO₂, which should shift nothing, yet its vacuum step lies 0.26 ± 0.05 V from that of the stack with no layer, for an unknown cause. So the zero of these shifts is unsure by about that much, and those from the blank were mostly more negative than the measured ones.", "threshold_shift_of_all_cells_V": {"mean": -0.318, "standard_error": 0.092, "cells": 124, "mean_from_the_stack_with_no_layer": -0.047}, "r2SCAN": {"vacuum_step_hafnia_less_silica_eV": -2.205, "slab_gap_eV": 3.558, "highest_filled_state_shares": {"Si": 0.03, "O": 0.96, "Hf": 0.0, "Tm": 0.01, "C": 0.0}, "lowest_empty_state_shares": {"Si": 0.0, "O": 0.4, "Hf": 0.59, "Tm": 0.01, "C": 0.0}, "threshold_shift_V": 0.604, "largest_force_left_eV_per_angstrom": 0.081, "dopants": {"C": {"effective_coordination_number": 2.34, "oxygen_bond_angstrom": 1.215, "share_of_its_oxygens_on_Si": 0.2, "share_of_its_oxygens_on_Hf": 0.0}, "Tm": {"effective_coordination_number": 4.76, "oxygen_bond_angstrom": 2.181, "share_of_its_oxygens_on_Si": 0.5, "share_of_its_oxygens_on_Hf": 0.5}}, "Si_O_Si_bridges": 42, "oxygens_on_one_Si": 12, "O_O_bonds": 0}, "structure_from_the_learned_potentials": {"cell_angstrom": [10.5, 10.5, 29.0], "elements": "Si Si Si Si O Si O O O O O O O O Si O Si O O O O Si Si O Si O Si Si O Si O Si O O Si O O Si Si O Si O O O Si O Si O O O O O O O O Si O O O Si O O O O O O Si O O O Si O O O O Hf Hf Hf O O Hf O Hf O Hf O O Hf O O Hf Hf O O Hf Hf O O Hf Hf O O O O Hf O O Hf O Hf O O Hf O O O O O O O Hf O O O O Hf Hf O O O O O Hf Hf O O O O O O O O Hf Hf O Tm C O Tm O O O O O O O Tm Tm O C O Tm O O Tm", "tags": "101101010100101010011001100100000010100100011100110111110010110101011110122222222111122111122121111111221112212121212212111211212211122212122222111111111111111111111", "positions_angstrom": [[5.541, 2.515, 12.017], [0.029, 0.477, 6.029], [9.889, 8.408, 13.935], [1.835, 0.408, 9.605], [0.359, 4.674, 5.39], [1.104, 2.035, 12.209], [9.82, 3.483, 7.412], [10.291, 2.223, 13.227], [0.684, 6.24, 7.599], [6.99, 1.707, 12.017], [0.181, 1.954, 5.377], [3.672, 9.9, 7.681], [10.397, 7.213, 10.048], [10.15, 7.222, 5.401], [4.57, 3.936, 9.34], [7.643, 7.976, 5.479], [10.352, 5.986, 8.954], [6.54, 6.491, 7.277], [8.519, 3.264, 5.109], [5.704, 0.034, 9.341], [1.636, 6.026, 11.515], [5.299, 6.483, 8.289], [2.772, 0.63, 7.08], [3.376, 9.563, 13.49], [2.192, 8.464, 13.418], [7.267, 3.893, 7.331], [9.726, 9.904, 8.55], [3.504, 0.696, 13.497], [4.418, 3.445, 7.78], [9.18, 8.419, 5.905], [9.658, 9.838, 5.23], [4.358, 3.107, 6.21], [4.987, 6.878, 5.198], [2.139, 1.494, 8.308], [10.435, 2.6, 14.877], [1.559, 10.446, 6.237], [1.607, 3.538, 11.929], [0.732, 6.16, 5.969], [6.57, 6.749, 5.688], [4.974, 7.976, 9.018], [3.713, 6.039, 5.861], [9.44, 8.628, 7.524], [3.912, 6.239, 7.465], [5.294, 2.89, 10.4], [4.466, 9.578, 9.068], [3.933, 1.161, 14.955], [8.556, 4.02, 8.286], [9.779, 0.637, 7.474], [4.47, 1.336, 12.377], [8.82, 2.52, 15.174], [2.232, 6.563, 5.468], [1.083, 1.259, 10.799], [5.467, 5.296, 9.368], [0.907, 8.73, 14.511], [8.261, 3.037, 9.5], [0.6, 7.278, 11.509], [7.074, 5.351, 5.038], [8.817, 5.601, 8.609], [2.026, 1.234, 13.225], [9.993, 3.36, 5.8], [0.528, 4.674, 9.68], [3.194, 10.101, 10.077], [3.708, 4.437, 5.513], [0.76, 9.799, 9.12], [3.584, 1.677, 6.121], [9.32, 7.652, 15.374], [7.146, 3.866, 5.706], [3.126, 4.316, 9.963], [9.968, 7.3, 12.731], [8.687, 10.205, 9.7], [1.749, 4.62, 10.727], [5.812, 2.971, 5.476], [4.65, 6.426, 15.292], [0.789, 6.599, 23.909], [7.792, 6.599, 23.902], [4.292, 10.48, 22.431], [6.041, 2.645, 23.532], [7.791, 10.482, 22.433], [6.041, 4.115, 22.139], [9.543, 6.644, 21.946], [9.54, 2.644, 23.538], [7.57, 6.282, 14.984], [2.313, 9.207, 19.495], [2.787, 4.615, 18.371], [0.309, 0.905, 17.6], [6.042, 6.643, 21.946], [9.542, 4.116, 22.148], [4.757, 3.768, 17.79], [3.628, 7.632, 19.047], [2.284, 6.813, 16.658], [7.778, 9.482, 18.641], [7.792, 5.23, 22.429], [7.787, 3.792, 23.959], [6.727, 2.899, 18.804], [0.792, 5.232, 22.434], [4.288, 7.29, 16.999], [9.59, 2.68, 17.736], [1.464, 9.64, 17.729], [7.754, 2.104, 17.06], [2.802, 1.787, 19.932], [0.624, 1.392, 15.741], [3.993, 4.062, 15.978], [2.538, 1.396, 21.949], [2.54, 9.368, 22.148], [5.898, 1.42, 19.757], [1.498, 2.259, 18.534], [6.491, 0.475, 17.976], [0.789, 10.482, 22.435], [6.043, 1.392, 21.949], [6.044, 6.462, 19.78], [2.537, 6.646, 21.951], [6.773, 0.917, 15.508], [4.291, 5.231, 22.43], [6.281, 9.538, 13.222], [4.293, 6.597, 23.905], [1.141, 7.628, 19.695], [9.54, 9.367, 22.143], [4.292, 3.79, 23.957], [4.0, 0.09, 20.135], [6.042, 9.364, 22.142], [5.004, 0.519, 16.438], [5.547, 3.728, 13.056], [7.869, 5.724, 20.157], [0.791, 1.35, 23.91], [0.749, 3.966, 15.345], [9.73, 6.523, 19.764], [2.541, 2.644, 23.535], [9.333, 8.22, 18.762], [7.79, 9.041, 23.959], [0.788, 9.042, 23.96], [6.324, 8.22, 19.082], [5.434, 5.76, 17.967], [2.562, 6.016, 19.774], [2.54, 7.895, 23.536], [4.292, 9.039, 23.959], [0.791, 3.792, 23.962], [0.737, 5.171, 20.291], [7.791, 1.35, 23.908], [4.37, 5.466, 20.411], [4.29, 1.348, 23.904], [2.541, 4.117, 22.146], [9.54, 1.395, 21.952], [6.042, 7.893, 23.532], [9.54, 7.894, 23.532], [1.185, 0.172, 20.221], [0.726, 4.084, 17.615], [5.984, 8.52, 12.743], [2.622, 6.981, 13.714], [7.32, 1.228, 9.891], [4.409, 2.842, 20.135], [8.99, 0.148, 17.411], [4.449, 9.193, 16.694], [4.242, 1.715, 17.919], [9.042, 9.704, 13.66], [7.561, 0.113, 20.263], [7.375, 7.934, 16.504], [0.39, 7.826, 17.041], [2.619, 5.424, 15.034], [6.429, 3.504, 16.452], [7.955, 7.262, 15.647], [10.238, 5.928, 17.886], [7.986, 0.976, 13.793], [1.482, 8.581, 11.934], [5.699, 7.51, 12.272], [5.879, 4.758, 14.863]]}, "structure_after_r2SCAN": {"cell_angstrom": [10.5, 10.5, 29.0], "elements": "Si Si Si Si O Si O O O O O O O O Si O Si O O O O Si Si O Si O Si Si O Si O Si O O Si O O Si Si O Si O O O Si O Si O O O O O O O O Si O O O Si O O O O O O Si O O O Si O O O O Hf Hf Hf O O Hf O Hf O Hf O O Hf O O Hf Hf O O Hf Hf O O Hf Hf O O O O Hf O O Hf O Hf O O Hf O O O O O O O Hf O O O O Hf Hf O O O O O Hf Hf O O O O O O O O Hf Hf O Tm C O Tm O O O O O O O Tm Tm O C O Tm O O Tm", "tags": "101101010100101010011001100100000010100100011100110111110010110101011110122222222111122111122121111111221112212121212212111211212211122212122222111111111111111111111", "positions_angstrom": [[5.637, 2.419, 11.879], [0.029, 0.477, 6.029], [10.052, 8.183, 13.84], [1.886, 0.376, 9.579], [0.359, 4.674, 5.39], [1.293, 2.072, 12.171], [9.82, 3.483, 7.412], [10.45, 1.977, 13.124], [0.684, 6.24, 7.599], [7.115, 1.693, 11.911], [0.181, 1.954, 5.377], [3.672, 9.9, 7.681], [10.41, 7.205, 10.018], [10.15, 7.222, 5.401], [4.62, 3.911, 9.315], [7.643, 7.976, 5.479], [10.351, 5.975, 8.937], [6.54, 6.491, 7.277], [8.519, 3.264, 5.109], [5.722, -0.004, 9.284], [1.857, 6.086, 11.297], [5.299, 6.483, 8.289], [2.772, 0.63, 7.08], [3.373, 9.608, 13.364], [2.317, 8.403, 13.312], [7.267, 3.893, 7.331], [9.726, 9.904, 8.55], [3.708, 0.696, 13.37], [4.418, 3.445, 7.78], [9.18, 8.419, 5.905], [9.658, 9.838, 5.23], [4.358, 3.107, 6.21], [4.987, 6.878, 5.198], [2.139, 1.494, 8.308], [10.689, 2.349, 14.766], [1.559, 10.446, 6.237], [1.555, 3.646, 11.928], [0.732, 6.16, 5.969], [6.57, 6.749, 5.688], [4.974, 7.957, 9.02], [3.713, 6.039, 5.861], [9.44, 8.628, 7.524], [3.912, 6.239, 7.465], [5.412, 2.834, 10.28], [4.476, 9.547, 9.051], [4.381, 1.039, 14.762], [8.556, 4.02, 8.286], [9.779, 0.637, 7.474], [4.614, 1.182, 12.133], [9.068, 2.316, 15.042], [2.232, 6.563, 5.468], [1.27, 1.247, 10.817], [5.46, 5.298, 9.373], [1.056, 8.514, 14.474], [8.308, 3.068, 9.521], [0.711, 7.226, 11.417], [7.074, 5.351, 5.038], [8.817, 5.601, 8.609], [2.363, 1.566, 13.244], [9.993, 3.36, 5.8], [0.54, 4.665, 9.651], [3.219, 10.044, 10.064], [3.708, 4.437, 5.513], [0.758, 9.81, 9.133], [3.584, 1.677, 6.121], [9.5, 7.462, 15.285], [7.146, 3.866, 5.706], [3.166, 4.152, 9.969], [10.168, 7.025, 12.695], [8.697, 10.177, 9.713], [1.798, 4.615, 10.642], [5.812, 2.971, 5.476], [4.996, 6.125, 14.881], [1.292, 6.188, 23.597], [8.296, 6.187, 23.59], [4.795, 10.069, 22.119], [6.545, 2.233, 23.22], [8.295, 10.071, 22.121], [6.545, 3.704, 21.827], [10.047, 6.232, 21.634], [10.044, 2.233, 23.226], [7.895, 5.927, 15.007], [2.793, 8.874, 19.148], [3.201, 4.244, 18.175], [0.67, 0.587, 17.425], [6.546, 6.231, 21.634], [10.046, 3.704, 21.836], [5.071, 3.412, 17.545], [4.04, 7.273, 18.655], [2.684, 6.426, 16.326], [8.151, 9.09, 18.346], [8.296, 4.818, 22.117], [8.291, 3.381, 23.647], [7.204, 2.534, 18.59], [1.295, 4.82, 22.122], [4.686, 6.933, 16.63], [9.984, 2.364, 17.534], [1.864, 9.32, 17.433], [8.146, 1.728, 16.875], [3.274, 1.424, 19.611], [0.889, 1.099, 15.552], [4.282, 3.865, 15.785], [3.042, 0.984, 21.637], [3.044, 8.957, 21.836], [6.362, 1.058, 19.521], [1.884, 1.927, 18.307], [6.82, 0.087, 17.75], [1.293, 10.071, 22.123], [6.547, 0.981, 21.637], [6.565, 5.998, 19.451], [3.041, 6.235, 21.639], [7.188, 0.49, 15.286], [4.795, 4.819, 22.118], [6.462, 9.464, 12.829], [4.797, 6.186, 23.592], [1.604, 7.324, 19.464], [10.044, 8.955, 21.831], [4.796, 3.378, 23.645], [4.486, -0.29, 19.843], [6.546, 8.953, 21.83], [5.4, 0.199, 16.188], [5.513, 3.621, 12.92], [8.395, 5.313, 19.856], [1.294, 0.938, 23.598], [1.038, 3.694, 15.162], [10.207, 6.228, 19.468], [3.045, 2.233, 23.223], [9.772, 7.916, 18.453], [8.293, 8.629, 23.647], [1.292, 8.631, 23.648], [6.787, 7.82, 19.008], [5.885, 5.403, 17.598], [3.033, 5.706, 19.5], [3.044, 7.483, 23.224], [4.796, 8.628, 23.646], [1.295, 3.381, 23.65], [1.199, 4.831, 19.966], [8.295, 0.938, 23.596], [4.856, 5.107, 20.089], [4.794, 0.936, 23.592], [3.045, 3.705, 21.834], [10.044, 0.984, 21.64], [6.545, 7.481, 23.22], [10.044, 7.482, 23.22], [1.659, -0.192, 19.918], [1.142, 3.779, 17.419], [6.221, 8.403, 12.402], [2.87, 6.955, 13.541], [7.335, 1.231, 9.756], [4.871, 2.478, 19.897], [9.333, -0.133, 17.194], [4.805, 8.861, 16.353], [4.544, 1.362, 17.688], [9.226, 9.452, 13.46], [8.041, -0.271, 19.967], [7.558, 7.658, 16.398], [0.836, 7.513, 16.717], [3.002, 5.151, 14.578], [6.61, 2.928, 16.208], [8.211, 6.981, 15.58], [10.661, 5.639, 17.599], [8.273, 0.796, 13.531], [1.488, 8.572, 11.896], [5.981, 7.353, 11.992], [6.216, 4.411, 14.736]]}, "notes_on_the_results": {"known_limit": "Where our DFT code holds a lanthanide's 4f shell in the core, it uses pslibrary's PAW files with an added f projector. That projector was set by agreement with VASP, so a repeat in VASP isn't wholly independent. "}, "run_times": ["melt and quench of 2 cells with the learned potential PET-MAD, 64 runs (165 atoms): 2,733 to 6,020 s each on 4 vCPUs (AMD EPYC).", "r²SCAN relaxation in our DFT code, 126 runs (165 atoms): 150 to 1,183 s each on 16 vCPUs (AMD EPYC, Intel Xeon).", "HSE06 single point in our DFT code, 4 runs (165 atoms): 540 to 1,807 s each on 16 vCPUs (AMD EPYC, Intel Xeon)."]}